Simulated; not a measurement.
{"property": "formation energy and charge levels of a defect in a 2D semiconductor or insulator", "host": "monolayer WS₂ (2H)", "formula": "WS2", "defect": "N on a site of S beside N on a site of S across the layer", "symbol": "N_S–N_S(across)", "series": ["Atoms on a site of S, beside another of the same across the layer, in monolayer WS₂, with what is put in changing", "Monolayers with N on the site of an anion beside N on the site of an anion across the layer, with the host changing"], "method": "Plane-wave PAW DFT in our DFT code, on a free-standing monolayer that repeats only in its plane, with no symmetry and no vibrations. r²SCAN+rVV10 made 65 rough relaxations in a cell of 48 sites at one k-point, from different sites, remade bonds, random moves and net spins, and from the lowest neutral shapes among 120 relaxations in the learned potential PET-MAD and in another. r²SCAN+rVV10 relaxed the lowest few at each charge in the main cell of 108 sites at Γ, and HSE06, which has no dispersion here, relaxed the lowest few of those, and each charge's shape at the next. r²SCAN+rVV10 also tried HSE06's lowest. rev-vdW-DF2 relaxed only r²SCAN+rVV10's lowest, or failing that HSE06's. Each of these three functionals has its own lattice, which is held. Forces were brought under 0.025 eV/Å. The charges from −2 to +2 were tried. The screened hybrid is a single point on HSE06's structure. It is r²SCAN with a share of exact exchange that follows the sheet's calculated screening, from 7% at short range to 100% at long range. Spin–orbit coupling is only in the values that name it, which are single points with any moment along the normal. Each listed charge's lowest state in the main cell was tested by our DFT code's search for lower electronic states. A charged cell is corrected to a lone defect by our own form of the dielectric-slab correction (after Komsa and others, Phys. Rev. X 4, 031044), with r²SCAN+rVV10's static polarisabilities and the far atoms' potentials.", "lab_check_and_known_error": "This kind missed its lab check for levels, sites and ionisation energies, and passed it for the type of doping. The levels were measured by tunnelling in Mo and W dichalcogenides on substrates, while these sheets are free, and are themselves uncertain by 0.1 to 0.35 eV. With spin–orbit shifts added, HSE06's one-electron levels missed 21 measured depths by 0.30 eV on average (14% of the gap, against a mark of 10%), mostly by being shallower, and ordered 87% of clearly different pairs rightly. Its charge transition levels missed 12 by 0.29 eV (15%), the screened hybrid's by 0.27 (14%), and both ordered only 55% rightly. HSE06 had the measured type of doping in 24 of 26 cases, and the site, shape or spin in 10 of 14, some of them measured on thicker crystals, and two hosts' ionisation energies missed by 3% on average. Before doubtful measurements were set aside those were 25 of 29, 10 of 15 and, for three hosts, 6%. No formation energy was checked against a measurement. In r²SCAN+rVV10, and mostly in Mo and W dichalcogenides, a cell about twice as large moved formation energies and levels by 0.02 eV on average (under 1% of the mean energy or gap), though a shallow carrier's can move by 0.2. In that functional VASP repeated 49 formation energies to 0.02 eV on average (0.7% of their mean size), and 99 levels to under 0.01 eV (0.3% of the gap). In 59 cases from across this kind, a search with three times the starts found an HSE06 state that was over 0.1 eV lower (4% of a typical gap) at 10 of 195 charges, by up to 0.85 eV, though at none in a Mo or W dichalcogenide.", "definitions": "A defect counts as named while its guests stay near their sites and no other atom leaves its own by most of a bond. Other defects of the same atoms, such as swaps, weren't searched in full. Charge transition levels are thermodynamic, between the lowest shapes and spins found at each charge, and include the weakly screened energy of charging a sheet in vacuum. Of the band gaps, only the screened hybrid's and G₀W₀'s have that energy too, so a level just beyond another method's edge (a negative depth) can be inside a free sheet's gap. The screened hybrid's depths can be a few tenths of an eV too large, as its gap is mostly wider than G₀W₀'s and lacks spin–orbit coupling. A substrate or a dielectric would narrow the gap, and make donors and acceptors shallower. A carrier spreads over the cell if its mean weight on the outer half of the atoms is over 60% of that on all. A charge that is only such a carrier isn't counted, and a method that doesn't hold a charge has no value for its levels. A defect that is positive at mid-gap acts as a donor, and one that is negative as an acceptor, while a neutral one may still be a deep trap. There two charges are given where a level lies within 0.1 eV, and a neutral defect's spread carrier counts as given up. The screening length is 2π times the in-plane polarisability. One-electron levels are Kohn–Sham eigenvalues above that method's valence band, aligned by the far atoms with no charge correction. They're among the ten bands on either side of the last filled one, less those that spread over the cell. Without spin or spin–orbit coupling each holds two electrons. HSE06's solid reservoirs have r²SCAN+rVV10's cells, which are scaled to its own minimum unless they hold layers, chains or molecules. In a limit that is rich in one of the host's elements, the monolayer sets the other's, and no further compound is considered. A method in which the monolayer is unstable against its elements has no such limits. Heights count from the bent sheet, and nearest atoms are in Å from the defect's middle, with z along the normal. Moments are Hirshfeld's. A small v is a vacancy.", "notes": ["At the charge +2, HSE06 didn't hold a further hole at the defect.", "In HSE06 the level to the charge +1 lies well inside the valence band, and isn't listed."], "host_values": {"lattice_constants_Å": {"HSE06": [3.159], "r²SCAN+rVV10": [3.17], "rev-vdW-DF2": [3.173]}, "bonds_in_HSE06_Å": {"W–S": [2.4]}, "band_gap_eV": {"HSE06": 2.36, "screened hybrid": 2.93, "r²SCAN+rVV10": 1.97, "rev-vdW-DF2": 1.86, "r²SCAN+rVV10 with spin–orbit coupling": 1.71, "G₀W₀ from r²SCAN, on HSE06's structure": 2.7}, "valence_band_from_the_vacuum_eV": {"HSE06": -6.11, "screened hybrid": -6.43, "r²SCAN+rVV10": -5.95, "rev-vdW-DF2": -5.93, "r²SCAN+rVV10 with spin–orbit coupling": -5.72}, "static_screening_length_in_r²SCAN+rVV10_Å": 37.7, "formation_energy_eV_per_formula_unit": {"HSE06": -2.74, "r²SCAN+rVV10": -2.55, "rev-vdW-DF2": -2.49}}, "formation_energy_when_neutral_eV": {"from N₂ gas and α-S": {"HSE06": 3.85, "r²SCAN+rVV10": 3.4, "rev-vdW-DF2": 3.35}, "on the two limits": "They are lower bounds, since a guest's own compounds with the host's elements may form first, which can raise them by several eV.", "W-rich, with N from N₂ gas": {"HSE06": 1.11, "r²SCAN+rVV10": 0.85, "rev-vdW-DF2": 0.86}, "S-rich, with N from N₂ gas": {"HSE06": 3.85, "r²SCAN+rVV10": 3.4, "rev-vdW-DF2": 3.35}}, "energy_to_part_it_into_its_two_neutral_defects_eV": {"HSE06": 0.28, "r²SCAN+rVV10": -0.05, "rev-vdW-DF2": -0.11}, "charge_with_the_Fermi_level_at_mid_gap": {"HSE06": "0", "screened hybrid": "0", "r²SCAN+rVV10": "0", "rev-vdW-DF2": "0"}, "charges_stable_within_the_gap": {"HSE06": [0, -1, -2], "screened hybrid": [0, -1, -2]}, "charge_transition_levels": [{"transition": "(0/-1)", "from_the_vacuum_eV": {"HSE06": -4.65, "screened hybrid": -4.82, "r²SCAN+rVV10": -4.83, "rev-vdW-DF2": -4.87, "r²SCAN+rVV10 with spin–orbit coupling": -4.83}, "above_the_valence_band_eV": {"HSE06": 1.47, "screened hybrid": 1.61, "r²SCAN+rVV10": 1.12, "rev-vdW-DF2": 1.06, "r²SCAN+rVV10 with spin–orbit coupling": 0.89}, "below_the_conduction_band_eV": {"HSE06": 0.9, "screened hybrid": 1.31, "r²SCAN+rVV10": 0.85, "rev-vdW-DF2": 0.8, "r²SCAN+rVV10 with spin–orbit coupling": 0.82}}, {"transition": "(-1/-2)", "from_the_vacuum_eV": {"HSE06": -3.97, "screened hybrid": -4.01, "r²SCAN+rVV10": -4.04, "rev-vdW-DF2": -4.16, "r²SCAN+rVV10 with spin–orbit coupling": -4.04}, "above_the_valence_band_eV": {"HSE06": 2.14, "screened hybrid": 2.42, "r²SCAN+rVV10": 1.91, "rev-vdW-DF2": 1.77, "r²SCAN+rVV10 with spin–orbit coupling": 1.68}, "below_the_conduction_band_eV": {"HSE06": 0.22, "screened hybrid": 0.51, "r²SCAN+rVV10": 0.06, "rev-vdW-DF2": 0.1, "r²SCAN+rVV10 with spin–orbit coupling": 0.03}}], "agreement_of_the_methods": "HSE06, r²SCAN+rVV10 and rev-vdW-DF2 agree on the sign of the formation energy from the elements, and span 0.50 eV, or 13% of the largest. HSE06, screened hybrid, r²SCAN+rVV10 and rev-vdW-DF2 agree on its charge at mid-gap. From the vacuum, the 4 functionals' (0/-1) levels span 0.22 eV, or 9% of HSE06's gap. From the vacuum, the 4 functionals' (-1/-2) levels span 0.19 eV, or 8% of HSE06's gap.", "states": [{"charge": 0, "method": "HSE06", "net_spin_μB": 0, "structure": "One N lies 0.79 Å inwards from a site of S, with 1 N at 1.54 Å and 3 W at 2.03 Å. One N lies 0.79 Å inwards from a site of S, with 1 N at 1.54 Å and 3 W at 2.03 Å. The two sites are 3.12 Å apart, one above the other. The N and the other N are 1.54 Å apart.", "Bader_charges_e": ["N -0.97", "N -0.97"], "one_electron_levels_in_the_gap_eV": {"HSE06": [], "r²SCAN+rVV10 with spin–orbit coupling": []}, "nearest_atoms": ["N 0.00 0.00 0.77", "N 0.00 0.00 -0.77", "W 0.00 -1.87 0.00", "W -1.62 0.94 0.00", "W 1.62 0.94 0.00", "S 1.56 -2.73 -1.58", "S 3.15 0.01 1.58", "S 3.15 0.01 -1.58", "S -1.58 2.72 1.58", "S -1.59 2.72 -1.58", "S 1.56 -2.73 1.58", "S 1.58 2.72 1.57", "S 1.58 2.72 -1.58", "S -3.15 0.01 1.58", "S -3.15 0.01 -1.58", "S -1.56 -2.73 1.58", "S -1.56 -2.73 -1.57", "W 3.13 -1.81 0.00", "W 0.00 3.62 0.00", "W -3.13 -1.81 0.00"], "next_states_found": [{"higher_by_eV": {"HSE06": 0.58}, "net_spin_μB": 2, "structure": "One N lies 0.47 Å inwards from a site of S, with 3 W at 2.03 Å. One N lies 0.47 Å inwards from a site of S, with 3 W at 2.04 Å. The two sites are 3.12 Å apart, one above the other. The N and the other N are 2.18 Å apart."}]}, {"charge": -1, "method": "HSE06", "net_spin_μB": 1, "structure": "One N lies 0.47 Å inwards from a site of S, with 3 W at 2.04 Å. One N lies 0.47 Å inwards from a site of S, with 3 W at 2.04 Å. The two sites are 3.12 Å apart, one above the other. The N and the other N are 2.18 Å apart.", "largest_moments_μB": ["N 0.45", "N 0.45"], "Bader_charges_e": ["N -1.14", "N -1.14"], "one_electron_levels_in_the_gap_eV": {"HSE06": ["0.17: up, filled, 57% on W, 38% on S, 5% on N", "0.40: down, filled, 53% on W, 36% on S, 12% on N", "1.94: down, empty, 72% on N, 15% on W, 13% on S"], "r²SCAN+rVV10 with spin–orbit coupling": ["0.03: filled", "0.19: filled", "1.03: empty"]}, "charge_correction_eV": 0.8, "nearest_atoms": ["N 0.00 0.00 1.09", "N 0.00 0.00 -1.09", "W 0.00 -1.72 0.00", "W -1.49 0.86 0.00", "W 1.49 0.86 0.00", "S -1.56 2.69 1.56", "S -1.56 2.69 -1.56", "S 1.55 -2.70 1.56", "S 1.55 -2.70 -1.56", "S 3.11 0.01 1.56", "S 3.11 0.01 -1.56", "S 1.56 2.69 1.56", "S 1.56 2.69 -1.56", "S -3.11 0.01 1.56", "S -3.11 0.01 -1.56", "S -1.55 -2.70 1.56", "S -1.55 -2.70 -1.56"], "next_states_found": [{"higher_by_eV": {"HSE06": 0.36}, "net_spin_μB": 1, "structure": "One N lies 0.36 Å inwards from a site of S, with 3 W at 2.03 Å. One N lies 0.36 Å inwards from a site of S, with 3 W at 2.03 Å. The two sites are 3.12 Å apart, one above the other. The N and the other N are 2.40 Å apart."}, {"higher_by_eV": {"HSE06": 0.96}, "net_spin_μB": 1, "structure": "One N lies 0.81 Å inwards from a site of S, with 1 N at 1.51 Å and 3 W at 2.03 Å. One N lies 0.81 Å inwards from a site of S, with 1 N at 1.51 Å and 3 W at 2.03 Å. The two sites are 3.12 Å apart, one above the other. The N and the other N are 1.50 Å apart."}]}, {"charge": -2, "method": "HSE06", "net_spin_μB": 0, "structure": "One N lies 0.35 Å inwards from a site of S, with 3 W at 2.03 Å. One N lies 0.35 Å inwards from a site of S, with 3 W at 2.03 Å. The two sites are 3.12 Å apart, one above the other. The N and the other N are 2.42 Å apart.", "Bader_charges_e": ["N -1.27", "N -1.27"], "one_electron_levels_in_the_gap_eV": {"HSE06": ["0.13: filled, 72% on N, 19% on S, 10% on W", "0.53: filled, 54% on W, 36% on S, 10% on N"], "r²SCAN+rVV10 with spin–orbit coupling": ["0.16 (×2): filled", "0.35 (×2): filled"]}, "charge_correction_eV": 3.24, "nearest_atoms": ["N 0.00 0.00 1.21", "N 0.00 0.00 -1.21", "W 0.00 -1.64 0.00", "W -1.42 0.82 0.00", "W 1.42 0.82 0.00", "S -1.55 2.68 1.56", "S -1.55 2.68 -1.56", "S 1.54 -2.68 1.56", "S 1.54 -2.68 -1.55", "S 3.09 0.01 1.55", "S 3.09 0.01 -1.56", "S 1.55 2.68 1.55", "S 1.55 2.68 -1.56", "S -3.09 0.01 1.56", "S -3.09 0.01 -1.55", "S -1.54 -2.68 1.56", "S -1.54 -2.68 -1.55"]}], "lowest_neutral_shapes_of_the_search": [{"method": "r²SCAN+rVV10, roughly, in the small cell", "above_the_lowest_eV": 0.0, "net_spin_μB": 0, "structure": "One N lies 0.77 Å inwards from a site of S, with 1 N at 1.57 Å and 3 W at 2.04 Å. One N lies 0.78 Å inwards from a site of S, with 1 N at 1.57 Å and 3 W at 2.04 Å. The two sites are 3.12 Å apart, one above the other. The N and the other N are 1.57 Å apart."}, {"method": "r²SCAN+rVV10, roughly, in the small cell", "above_the_lowest_eV": 0.36, "net_spin_μB": 2, "structure": "One N lies 0.46 Å inwards from a site of S, with 3 W at 2.04 Å. One N lies 0.46 Å inwards from a site of S, with 3 W at 2.04 Å. The two sites are 3.12 Å apart, one above the other. The N and the other N are 2.20 Å apart."}], "run_times": ["r²SCAN+rVV10 single point in our DFT code (48 atoms): 13 s on 4 vCPUs (AMD EPYC).", "r²SCAN+rVV10 rough relaxations of the search, up to eight in turn, in our DFT code, 13 runs (48 atoms): 41 to 850 s each on 4 vCPUs (AMD EPYC, Intel Xeon).", "relaxations with a learned potential, and not DFT (48 atoms): 6 s on one shared H100.", "relaxations with the learned potential PET-MAD, and not DFT (48 atoms): 110 s on 16 vCPUs (Intel Xeon).", "r²SCAN+rVV10 single point in our DFT code, 6 runs (108 atoms): 25 to 160 s each on 16 vCPUs (AMD EPYC, Intel Xeon).", "r²SCAN+rVV10 relaxation in our DFT code, 10 runs (108 atoms): 70 to 404 s each on 16 vCPUs (AMD EPYC, Intel Xeon).", "HSE06 single point in our DFT code (108 atoms): 15 s on one H200.", "HSE06 relaxation in our DFT code, 10 runs (108 atoms): 12 to 42 s each on one H100.", "HSE06 search for a lower electronic state in our DFT code, 4 runs (108 atoms): 33 to 48 s each on one H100.", "r²SCAN+rVV10 search for a lower electronic state in our DFT code, 4 runs (108 atoms): 145 to 873 s each on 16 vCPUs (AMD EPYC, Intel Xeon).", "screened hybrid single point in our DFT code (108 atoms): 26 s on one H100.", "screened hybrid single point with a search for a lower electronic state in our DFT code, 4 runs (108 atoms): 39 to 122 s each on one H100.", "rev-vdW-DF2 single point in our DFT code (108 atoms): 22 s on 16 vCPUs (AMD EPYC).", "rev-vdW-DF2 relaxation with a search for a lower electronic state in our DFT code, 4 runs (108 atoms): 89 to 344 s each on 16 vCPUs (AMD EPYC, Intel Xeon).", "r²SCAN+rVV10 spin–orbit single point in our DFT code (108 atoms): 12 s on one H200.", "r²SCAN+rVV10 spin–orbit single point with a search for a lower electronic state in our DFT code, 4 runs (108 atoms): 17 to 31 s each on one H100."]}